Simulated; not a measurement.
{"reaction": "BBr2 → BBr + Br", "what": "Loss of Br from boron dibromide as a radical, in the gas", "about": "Each species is calculated as one uncharged molecule in vacuum, in its lowest form found, whatever its form in a real solid, liquid or vapour. Molecules are chosen to fill series, and some have never been made.", "series": ["Loss of Br from MBr2 as a radical, in the gas", "Loss of X from BX2 as a radical, in the gas", "Loss of Br from BBrₙ as a radical, in the gas"], "method": {"program": "The DFT code, in Gaussian basis sets, with all electrons and scalar relativity (X2C).", "structures": "Shapes, conformers and spins were searched with the learned potential OrbMol-v2. The lowest few of each spin were then relaxed in PBE0-D3(BJ), which also gave the harmonic vibrations. That used x2c-TZVPPall on C and H, and the energies' basis on other atoms.", "energies": "Single points on those structures, each with a search for lower electronic states, in x2c-TZVPPall (quadruple zeta from K on) with added diffuse functions, and with no counterpoise correction. Open shells are unrestricted, and so is a singlet where that lowers it. Each species has the spin that is lowest in ωB97M-V, which is the main method. ωB97M(2) is a double hybrid.", "CCSD(T)": "On restricted Hartree–Fock orbitals, in x2c-TZVPPall, plus MP2's change on going to x2c-QZVPPall with added diffuse functions. Hf to Hg instead have cc-pwCVTZ-PP and cc-pwCVQZ-PP, with core potentials. The valence is correlated, with any shells just under it, and the rest is frozen. It isn't extrapolated to a complete basis.", "thermal_terms": "An ideal gas at 1 bar, of rigid rotors with PBE0-D3(BJ)'s unscaled harmonic vibrations. The entropy of modes under about 100 cm⁻¹ is damped by Grimme's formula. Only one conformer counts, so entropies and free energies of floppy molecules are rough. All the methods share these terms, and the spin–orbit shift.", "charges_and_bond_orders": "Intrinsic charges and spin populations come from the DFT code's own form of intrinsic atomic orbitals, and bond orders are Wiberg–Mayer indices in similar orbitals.", "spin_orbit_coupling": "Only degenerate radicals' first-order lowering is counted, from their PBE0 orbitals, or for a free atom from the DFT code's built-in PBE atom."}, "check_against_measurements": "This reaction counts as unchecked, as the check had too few cases like it. On 36 measured main-group bond enthalpies (nearly all to H, halogens or alkyls, and none of them to Ga or In), ωB97M-V is off by a mean of 10 kJ/mol (3.1%), and passes the marks that were set beforehand.", "check_of_the_search": "Of 139 random reactions that were searched again, with 2.5 times the effort and other random starts, 0 of 263 species and 2 of 32 saddles came out over 4 kJ/mol lower. The largest fall in a barrier was 41 kJ/mol (13%). The reaction enthalpies moved by a mean of 0.1 kJ/mol (0.04%). That leaves out 1 whose repeat hadn't ended.", "products_less_reactants": {"enthalpy_at_298_K_kJ_per_mol": {"ωB97M-V": 254.4, "PBE0-D3(BJ)": 300.1, "r²SCAN-D4": 311.9, "ωB97M(2)": 271.0, "CCSD(T)": 257.7}, "agreement": "The 5 values agree on its sign. They span 58 kJ/mol, or 23% of ωB97M-V's.", "its_parts_kJ_per_mol": {"ωB97M-V electronic energy": 272.2, "spin–orbit shift": -15.4, "PBE0-D3(BJ) zero-point energy": -5.4, "heating to 298 K": 3.0}, "PBE0-D3(BJ)_entropy_at_298_K_J_per_mol_K": 107, "ωB97M-V_Gibbs_energy_at_1_bar_kJ_per_mol": {"298 K": 223, "500 K": 201, "700 K": 179}, "D3(BJ)_dispersion's_part_of_PBE0's_value_kJ_per_mol": 4.6}, "the_broken_bond_in_PBE0-D3(BJ)": {"ligand": "Br", "distances_Å": {"B–Br": 1.876}, "bond_order": 1.39, "relaxed_force_constant_N_per_m": 297, "ligand's_intrinsic_charge_e": 0.05, "ligand's_Bader_charge_e": -0.59, "electronic_energy_to_part_the_unrelaxed_fragments_kJ_per_mol": 317, "their_relaxation_afterwards_kJ_per_mol": {"the rest": 0, "the ligand": 0}}, "ceilings_on_the_rate": {"method": "A rough ceiling, as no path was searched: the equilibrium constant, times the rate at which the two products would rejoin if every collision of hard spheres 5 Å across did so, and at most kT/h. A barrier to rejoining, a change of spin or the need to line up makes the real rate lower, perhaps by powers of ten. It's the forward rate alone, in the high-pressure limit, so a small molecule at a reactor's pressure can be far slower, and a surface far faster. The rates aren't checked against measurements, and an error of 10 kJ/mol changes one 8-fold at 300 °C. The methods share their entropies, whose error can be tenfold too, and isn't in the spread.", "200 °C": {"log10_of_the_rate_per_s": {"ωB97M-V": -12.7, "PBE0-D3(BJ)": -17.8, "r²SCAN-D4": -19.1, "ωB97M(2)": -14.6, "CCSD(T)": -13.1}, "spread_across_methods_in_powers_of_ten": 6.3, "in_ωB97M-V": {"set_by": "the products' parting", "ΔH_kJ_per_mol": 255, "log10_of_the_prefactor_of_exp(−ΔH/RT)_per_s": 15.4}}, "300 °C": {"log10_of_the_rate_per_s": {"ωB97M-V": -7.8, "PBE0-D3(BJ)": -12.0, "r²SCAN-D4": -13.1, "ωB97M(2)": -9.4, "CCSD(T)": -8.1}, "spread_across_methods_in_powers_of_ten": 5.2, "in_ωB97M-V": {"set_by": "the products' parting", "ΔH_kJ_per_mol": 255, "log10_of_the_prefactor_of_exp(−ΔH/RT)_per_s": 15.4}}, "400 °C": {"log10_of_the_rate_per_s": {"ωB97M-V": -4.4, "PBE0-D3(BJ)": -8.0, "r²SCAN-D4": -8.9, "ωB97M(2)": -5.7, "CCSD(T)": -4.7}, "spread_across_methods_in_powers_of_ten": 4.5, "in_ωB97M-V": {"set_by": "the products' parting", "ΔH_kJ_per_mol": 256, "log10_of_the_prefactor_of_exp(−ΔH/RT)_per_s": 15.4}}}, "species": [{"species": "BBr2", "name": "boron dibromide", "formula": "BBr2", "spin": "doublet", "⟨S²⟩_in_ωB97M-V": 0.753, "starts_relaxed": {"by the learned potential": 8, "by DFT, until clearly higher": 3}, "in_PBE0-D3(BJ)": {"bonds_to_the_centre": [{"ligand": "Br", "count": 2, "distances_Å": {"B–Br": 1.876}, "bond_order": 1.39, "relaxed_force_constant_N_per_m": 297, "ligand's_intrinsic_charge_e": 0.05}], "angles_degrees": {"Br–B–Br": [126]}, "centre's_charge_e": {"intrinsic": -0.1, "Bader": 1.17}, "centre's_intrinsic_spin_population": 0.86, "dipole_moment_D": 0.41, "highest_filled_level_eV": -6.3, "orbital_gap_eV": 4.06, "zero_point_energy_kJ_per_mol": 9.6, "entropy_at_298_K_J_per_mol_K": 293, "strongest_harmonic_infrared_bands_[cm⁻¹,km/mol]": [[560, 8], [865, 348]], "atoms_Å": "B 0.000 0.000 0.000; Br 0.801 0.475 -1.629; Br 0.722 -1.148 1.296"}}, {"species": "BBr", "name": "boron monobromide", "formula": "BBr", "spin": "singlet", "spins_tried": ["singlet", "triplet"], "starts_relaxed": {"by the learned potential": 14, "by DFT, until clearly higher": 2}, "in_PBE0-D3(BJ)": {"bonds_to_the_centre": [{"ligand": "Br", "count": 1, "distances_Å": {"B–Br": 1.889}, "bond_order": 1.64, "relaxed_force_constant_N_per_m": 266, "ligand's_intrinsic_charge_e": 0.08}], "centre's_charge_e": {"intrinsic": -0.08, "Bader": 0.66}, "dipole_moment_D": 1.5, "highest_filled_level_eV": -7.4, "orbital_gap_eV": 5.3, "zero_point_energy_kJ_per_mol": 4.1, "entropy_at_298_K_J_per_mol_K": 225, "strongest_harmonic_infrared_bands_[cm⁻¹,km/mol]": [[689, 206]], "atoms_Å": "B 0.000 0.000 0.000; Br -1.456 0.583 1.053"}}, {"species": "Br", "name": "bromine atom", "formula": "Br", "smiles": "[Br]", "spin": "doublet", "⟨S²⟩_in_ωB97M-V": 0.752}], "run_times": ["search over shapes, conformers and spins, with the learned potential OrbMol-v2, 2 runs (2 to 3 atoms): 11 to 12 s each on 4 vCPUs (AMD EPYC).", "PBE0-D3(BJ) relaxations and vibrations, in the DFT code, 3 runs (1 to 3 atoms): 7 to 157 s each on 4 vCPUs (AMD EPYC, Intel Xeon).", "single points in four functionals, with PBE0's charges and bond orders, in the DFT code, 3 runs (1 to 3 atoms): 12 to 50 s each on 4 vCPUs (AMD EPYC, Intel Xeon).", "CCSD(T) in a triple-zeta basis, and MP2 in a quadruple-zeta one, in the DFT code (3 atoms): 23 s on 8 vCPUs (AMD EPYC).", "CCSD(T) in a triple-zeta basis, and MP2 in a quadruple-zeta one, in the DFT code, 2 runs (1 to 2 atoms): 4 to 6 s each on 4 vCPUs (AMD EPYC).", "PBE0-D3(BJ) single points of the two unrelaxed fragments, in the DFT code (2 atoms): 9 s on 4 vCPUs (AMD EPYC)."]}